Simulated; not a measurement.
{"formula": "Ho2CuGe4O12", "space_group": "P-1", "property": "orbital make-up of the electronic states", "method": {"name": "r²SCAN+U (U = 3 eV on Cu), with Löwdin's projections of the states", "program": "our DFT code", "known_error": "In our tests on eleven compounds of Cr to Ni, VASP's U, which acts on other orbitals than our DFT code's, gave the d states 1 to 9 points more of the valence edge, in one made the lowest empty state another band's, and moved the d states' centre up by up to 0.4 eV and the anion's p down by up to 0.6 in the five where those were compared, while another choice of orbitals often changes a share by 10 to 60% of itself."}, "notes": ["Our DFT code projects the states on free atoms' orbitals, made orthogonal by Löwdin's method, and our own script averages over energy, so counts and shares are approximate.", "A shell's centre is the mean energy of the middle 80% of its filled states, over all its element's atoms, and its marks are the means around their 10% and 90% points. Its count includes its share of the bonds, so a formally empty shell has one too.", "What a shell has below the lowest energy that is counted, as in the 2s bands of N, O and F, is left out, so its count can be short.", "Energies are from the valence-band top, and states are counted down to −12 eV, or −17 for Ge 4s. A shell may have gaps between its marks, so its centre is a mean and needn't be a level. Weight in a distant band can pull a mark far out, and the centre too.", "The U lowers the filled states of the shell that it acts on and raises the empty ones, so these figures depend on its size.", "The shares of the highest filled and the lowest empty state are means over any states that are degenerate with them. Those within 0.3 eV can differ, since a flatter band nearby can outweigh that state.", "The rest of the states lies in shells that aren't named, such as most elements' outer s, or in no orbital, as between the atoms. Most metals' empty p shells aren't projected on, so their neighbours' counts and shares take in part of that weight.", "The d shell of Ho is wide enough to take in part of the neighbours' states, so its weight in the filled states can be too high.", "The remaining notes are on the crystal's structure and ground state.", "Ho is calculated as trivalent, with its 4f electrons held in the core, so their moment and levels are left out. Its PAW file is pslibrary's, regenerated with an added f projector that was set by agreement with VASP.", "In our tests on ten oxides and oxychlorides of divalent Cu, the gap in r²SCAN with a U missed measured ones by 0.4 eV on average, and was from 1.0 too narrow to 0.4 too wide.", "r²SCAN+U can choose the wrong magnetic order, or give one to a crystal that really has none."], "caution": "The crystal's structure or ground state is in some doubt; see the notes after the results.", "values": {"filled_shells": {"Ho 5d": {"electrons_per_atom": 1.1, "centre_eV": -2.84, "lower_mark_eV": -5.3, "upper_mark_eV": -1.2}, "Cu 3d": {"electrons_per_atom": 9.2, "centre_eV": -3.01, "lower_mark_eV": -5.1, "upper_mark_eV": -1.0}, "Ge 4s": {"electrons_per_atom": 0.5, "centre_eV": -7.39, "lower_mark_eV": -8.6, "upper_mark_eV": -4.5}, "Ge 4p": {"electrons_per_atom": 1.0, "centre_eV": -4.24, "lower_mark_eV": -6.2, "upper_mark_eV": -2.2}, "O 2p": {"electrons_per_atom": 5.0, "centre_eV": -2.49, "lower_mark_eV": -5.7, "upper_mark_eV": -0.8}}, "shares_within_0.3_eV_of_the_valence_band_top_percent": {"O 2p": 78, "Cu 3d": 16, "Ho 5d": 1, "Ge 4p": 1, "the rest": 4}, "shares_within_0.3_eV_of_the_conduction_band_bottom_percent": {"Cu 3d": 68, "O 2p": 22, "Ge 4p": 2, "Ge 4s": 1, "Ho 5d": 1, "the rest": 6}, "shares_of_the_highest_filled_state_percent": {"O 2p": 79, "Cu 3d": 15, "Ho 5d": 1, "Ge 4p": 1, "the rest": 3}, "shares_of_the_lowest_empty_state_percent": {"Cu 3d": 68, "O 2p": 19, "Ge 4p": 2, "Ge 4s": 2, "Ho 5d": 1, "the rest": 7}, "other_spins_edge_below_the_valence_band_top_eV": 0.17, "other_spins_edge_above_the_conduction_band_bottom_eV": 1.11, "top_and_bottom_have_opposite_spins": true}, "structure": {"cell": {"a": 4.923, "b": 7.163, "c": 7.877, "alpha": 66.5, "beta": 87.31, "gamma": 77.61}, "sites": [["Ho", "2i", 0.0469, 0.7686, 0.4535], ["Cu", "1a", 0, 0, 0], ["Ge", "2i", 0.4202, 0.3814, 0.7938], ["Ge", "2i", 0.4614, 0.1649, 0.2236], ["O", "2i", 0.218, 0.423, 0.6035], ["O", "2i", 0.2271, 0.065, 0.3896], ["O", "2i", 0.2476, 0.0094, 0.7962], ["O", "2i", 0.2526, 0.7733, 0.1939], ["O", "2i", 0.2667, 0.3003, 0.01], ["O", "2i", 0.4108, 0.6556, 0.7147]], "relaxed_in": "r²SCAN+U (U = 3 eV on Cu)", "starting_structure": "a measured one from the Crystallography Open Database"}, "ground_state": {"method": "r²SCAN+U", "program": "our DFT code", "energy_above_hull_meV_per_atom": 21, "magnetic_order_without_4f_moments": "ferromagnetic", "kind_of_order_is_decided_in_this_method": false}, "notes_on_the_results": {"notes": ["The remaining notes are on the crystal's structure and ground state.", "The magnetic order is undecided, since the lowest states are too close to rank with confidence.", "The gap depends on the order: in r²SCAN+U and on the same k-points, another state, with opposed spins and no net moment, has a gap that is 0.11 eV wider.", "The electrons with a U may settle in several states, and this is the lowest that a search found in this cell."]}, "run_times": {"this_property": ["Our DFT code, r²SCAN+U single point with density of states (19 atoms, 80 k-points, 864-point k-mesh for the density of states, spin-polarised): 2.3 min on 16 vCPUs (AMD EPYC)."]}}